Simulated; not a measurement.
{"what": "The least recoil energy that knocks N off a surface, as in sputtering and in the ion step of plasma atomic layer etching", "surface": "bare TiN(100)", "kick": "It's given to the N atom, 50° from the outward normal, towards one azimuth that was drawn at random from those with no atom straight ahead.", "series": "Other records change the material, its ending, the modifier, its coverage, the kicked atoms or the angle.", "method": "Born–Oppenheimer molecular dynamics in plane-wave PAW DFT, with r²SCAN in VASP, a cutoff of 400 eV and no dipole correction. It has a shifted 2×2 mesh, Gaussian smearing of 0.2 eV, whose free energy it follows, and the PAW files N and Ti_pv.", "search": "The kicked atoms are given one common velocity, and the rest start still, at 0 K. Velocity Verlet moves them on VASP's forces, with no thermostat and a time step that keeps each move under about 0.1 Å. As bonds stretch, the electrons are solved again from spin-polarised starts, and a lower state is taken. A trial near the threshold then goes back to about where that state became the lower. The energy that it still gains is added to the outward motion of the kicked atoms and their ligands. A trial ends once the leading atom has turned back, or has come clear, with whatever it carries, by 2.5 Å more than the covalent radii's sum and at least 4 Å, or by 0.8 Å less once it's over the whole slab and pulled by under 0.2 eV/Å. One that does neither in 1.6 ps or 700 steps, or that nears the slab's next image, counts as not leaving. One that is clear counts as leaving if it has energy to spare. That is its kinetic energy along the normal, less the binding that remains and the numerical drift of the total energy, of which a hot molecule, or one with atoms that weren't kicked, is charged only its rise's share. The binding comes from the slab and the fragment calculated apart, each neutral and as it stands. Kicks are tried until one that takes it off and one that doesn't lie within 6%. That assumes that a stronger kick never does less, which can fail where the atom runs into others or can take them with it. Where that seemed likely, a weaker kick was tried too.", "limits": "This is one site and one direction, and counts only the first flight. What leaves is taken to be neutral, and the electrons stay in their lowest state that was found. Their total spin is free to change, which a real flight may be too quick for, and would then cost more. There are no vibrations, which would spread the threshold, and no spin–orbit coupling, which would lower it for a heavy open-shell atom. It isn't the ion energy at which sputtering begins, since an ion passes on only part of its energy, and that has to be turned outwards.", "check_against_measurements": "Three thresholds in r²SCAN were checked against electron-beam damage. A threshold's largest part is the energy to free an atom, which was checked by 24 elements' cohesive energies, without zero-point or spin–orbit terms. In r²SCAN those are a mean of 0.36 eV (6%) off, and the differences between elements 0.51 eV (25%), of which 94% have the right sign. The three thresholds meet the marks that were set beforehand, and those differences miss theirs, of 20%. Neither check has a surface of this sort, so it's unchecked.", "slab": "Ti₃₂N₃₂, over 71 Å². The slab was cut from the bulk crystal, with 4 atomic layers. The lowest 2 are held at the bulk's places. Its lattice is r²SCAN+rVV10's, from our DFT code. Its free atoms were relaxed in r²SCAN in VASP, to a largest force of 0.04 eV/Å.", "threshold_in_r²SCAN": {"eV": 12.0, "between_eV": [11.95, 12.61], "found": "where the spare energy vanishes, by interpolation", "the_N_leaves_just_above_it_as": "N", "ratio_to_the_frozen_removal_energy": 1.43, "note": "After a kick of 11.95 eV, N comes clear, but too slowly along the normal to get away. It then still has 1.5 eV of sideways motion, and wasn't followed further, so it might bounce off, and a kick under this threshold remove it in the end."}, "the_kicked_atoms": {"about": "In r²SCAN, before the kick. Bonds are judged by distance, up to 1.25 times the covalent radii's sum, but none is counted between a compound's cations, and only one for an H on a non-metal. Bader's charges scatter by about 0.1 e between like atoms.", "kicked_mass_Da": 14.0, "depth_of_the_N_under_the_highest_atom_Å": 0.0, "bonds_to_the_rest_Å": {"N–Ti": [2.12, 2.12, 2.12, 2.12, 2.17]}, "in_the_way": "Going straight, a kicked N would pass 1.71 Å from Ti 48. They're 2.12 Å apart at rest, and their covalent radii sum to 2.31. So it probably has to squeeze past, and the threshold may not be a measure of its bonds alone.", "Bader_charges_e": {"the_kicked_N": -1.74, "mean_of_the_atoms_that_hold_it": {"Ti": 1.76}}}, "frozen_removal_energy": {"about": "The energy to take the kicked atoms far away with every atom frozen, theirs and the slab's, as single points on the r²SCAN structure. The slab and the free atoms are each neutral, and each the lowest that a few starting spins led to. The other methods start from r²SCAN's electronic states, and only rVV10 has long-range dispersion. Nothing relaxes, so it's more than a desorption energy.", "eV": {"r²SCAN": 8.37, "r²SCAN+rVV10": 8.49, "PBEsol": 8.94, "RPBE": 7.87}, "the_methods": "agree that it costs energy", "spread_eV": 1.07, "spread_%_of_r²SCAN's": 12.8, "moments_in_r²SCAN_μB": {"free N": 3, "the slab that is left": 0.02}}, "trials_in_r²SCAN": [{"kick_eV": 11.95, "outcome": "N comes clear, but would fall back", "after_fs": 100, "steps_calculated": 78, "highest_rise_Å": 3.78, "kinetic_energy_along_the_normal_eV": 0.21, "binding_that_remains_eV": 0.16, "spare_eV": 0.0, "gained_by_changes_of_spin_state_eV": 0.02, "drift_of_the_total_energy_%_of_the_kick": 0.5}, {"kick_eV": 12.61, "outcome": "N leaves", "after_fs": 76, "steps_calculated": 70, "highest_rise_Å": 3.74, "kinetic_energy_along_the_normal_eV": 0.58, "binding_that_remains_eV": 0.11, "spare_eV": 0.42, "gained_by_changes_of_spin_state_eV": 0.02, "drift_of_the_total_energy_%_of_the_kick": 0.5}, {"kick_eV": 18.69, "outcome": "N leaves", "after_fs": 43, "steps_calculated": 61, "highest_rise_Å": 3.72, "kinetic_energy_along_the_normal_eV": 3.9, "binding_that_remains_eV": 0.21, "spare_eV": 3.66, "gained_by_changes_of_spin_state_eV": 0.11, "drift_of_the_total_energy_%_of_the_kick": 0.1}], "the_slowest_flight_that_left": {"about": "In r²SCAN, after the kick of 12.61 eV. The rise, the kinetic energy and the pull are along the normal, for the centre of mass of the kicked atoms with any ligands that hung on them, less any that have broken away. Their moment is that within the PAW spheres, which hold only part of it.", "columns": ["fs", "rise_Å", "kinetic_energy_eV", "the_cell's_potential_energy_eV", "pull_back_eV_per_Å", "moment_μB"], "rows": [[6.34, 0.53, 4.77, 2.23, 0.25, 0.0], [12.65, 1.04, 4.9, 3.76, 0.63, 0.0], [18.67, 1.51, 3.84, 5.05, 3.15, 0.53], [26.6, 2.02, 2.21, 7.02, 2.89, 1.02], [37.5, 2.52, 1.13, 8.37, 1.35, 1.46], [51.65, 3.02, 0.74, 8.7, 0.44, 1.67], [68.26, 3.52, 0.61, 9.26, 0.15, 1.8]], "hardest_pull_eV_per_Å": 3.32, "at_a_rise_of_Å": 1.77, "as_N_comes_clear": {"angle_from_the_normal_deg": 61, "kinetic_energy_of_its_sideways_motion_eV": 1.9, "kinetic_energy_of_the_slab_eV": 0.8, "largest_move_of_an_atom_of_the_slab_Å": 0.43}}, "least_energy_of_a_particle_that_could_give_the_kick": {"about": "By the kinematics of one elastic head-on collision, from the r²SCAN threshold. They hold only for one direct hit from behind the atom, as by an electron that has crossed a thin foil, and aren't thresholds for a plasma's ions.", "an_ion_eV": {"He": 17.3, "Ne": 12.4, "Ar": 15.6, "Kr": 24.4, "Xe": 34.3}, "an_electron_keV": 71.3}, "tests_of_the_method": {"The frozen removal energy in r²SCAN on a shifted 4×4 mesh": {"eV": 8.36, "difference_eV": -0.01, "difference_%": -0.1}}, "structure": {"about": "In Å, with atoms counted from 0.", "cell": [[8.449, 0.0, 0.0], [0.0, 8.449, 0.0], [0.0, 0.0, 20.4]], "symbols": ["Ti", "Ti", "Ti", "Ti", "Ti", "Ti", "Ti", "Ti", "N", "N", "N", "N", "N", "N", "N", "N", "Ti", "Ti", "Ti", "Ti", "Ti", "Ti", "Ti", "Ti", "N", "N", "N", "N", "N", "N", "N", "N", "Ti", "Ti", "Ti", "Ti", "Ti", "Ti", "Ti", "Ti", "N", "N", "N", "N", "N", "N", "N", "N", "Ti", "Ti", "Ti", "Ti", "Ti", "Ti", "Ti", "Ti", "N", "N", "N", "N", "N", "N", "N", "N"], "positions": [[2.112, 4.224, 2.0], [4.224, 6.336, 2.0], [2.112, 0.0, 2.0], [4.224, 2.112, 2.0], [6.336, 4.224, 2.0], [0.0, 6.336, 2.0], [6.336, 0.0, 2.0], [0.0, 2.112, 2.0], [4.224, 4.224, 2.0], [6.336, 6.336, 2.0], [4.224, 0.0, 2.0], [6.336, 2.112, 2.0], [0.0, 4.224, 2.0], [2.112, 6.336, 2.0], [0.0, 0.0, 2.0], [2.112, 2.112, 2.0], [4.224, 4.224, 4.112], [6.336, 6.336, 4.112], [4.224, 0.0, 4.112], [6.336, 2.112, 4.112], [0.0, 4.224, 4.112], [2.112, 6.336, 4.112], [0.0, 0.0, 4.112], [2.112, 2.112, 4.112], [6.336, 4.224, 4.112], [0.0, 6.336, 4.112], [6.336, 0.0, 4.112], [0.0, 2.112, 4.112], [2.112, 4.224, 4.112], [4.224, 6.336, 4.112], [2.112, 0.0, 4.112], [4.224, 2.112, 4.112], [6.336, 4.224, 6.294], [0.001, 6.335, 6.293], [6.335, 0.001, 6.293], [0.001, 2.114, 6.293], [2.113, 4.223, 6.294], [4.224, 6.335, 6.293], [2.113, 0.0, 6.294], [4.223, 2.114, 6.294], [0.0, 4.224, 6.264], [2.112, 6.336, 6.264], [0.0, 0.0, 6.264], [2.112, 2.112, 6.264], [4.225, 4.224, 6.264], [6.337, 6.337, 6.263], [4.224, 0.0, 6.264], [6.337, 2.112, 6.264], [-0.001, 4.224, 8.309], [2.111, 6.338, 8.309], [-0.002, 0.0, 8.309], [2.112, 2.11, 8.309], [4.226, 4.225, 8.31], [6.338, 6.338, 8.309], [4.226, -0.001, 8.309], [6.337, 2.111, 8.309], [2.112, 4.224, 8.466], [4.224, 6.336, 8.466], [2.112, 0.0, 8.468], [4.224, 2.112, 8.466], [6.336, 4.224, 8.469], [0.0, 6.336, 8.468], [6.336, 0.0, 8.469], [0.0, 2.112, 8.466]], "held_atoms": [0, 1, 2, 3, 4, 5, 6, 7, 8, 9, 10, 11, 12, 13, 14, 15, 16, 17, 18, 19, 20, 21, 22, 23, 24, 25, 26, 27, 28, 29, 30, 31], "kicked_atoms": [56], "direction_of_the_kick": [-0.637, 0.426, 0.643], "moves_of_over_0.2_Å_by_the_end_of_the_trial_at_12.61_eV": {"Ti 48": [-0.24, 0.08, 0.34], "Ti 49": [-0.07, 0.19, 0.15], "Ti 51": [-0.02, -0.2, -0.01], "N 56": [-3.62, 2.87, 3.74], "N 61": [0.04, -0.05, 0.34]}}, "run_times": ["r²SCAN relaxation in VASP (64 atoms): 1,951 s on 32 vCPUs (AMD EPYC).", "single point in VASP (r²SCAN), 7 runs (63 to 64 atoms): 256 to 1,415 s each on 32 vCPUs (AMD EPYC, Intel Xeon).", "single points of a free atom or molecule in VASP, in several spin states (r²SCAN) (1 atoms): 18 s on 16 vCPUs (AMD EPYC).", "a leg of a r²SCAN trajectory in VASP, 7 runs (64 atoms): 2,704 to 4,651 s each on 32 vCPUs (AMD EPYC, Intel Xeon).", "single points in VASP (r²SCAN, r²SCAN+rVV10, PBEsol, RPBE), 2 runs (63 to 64 atoms): 372 to 573 s each on 32 vCPUs (AMD EPYC).", "single points of a free atom or molecule in VASP, in several spin states (r²SCAN, r²SCAN+rVV10, PBEsol, RPBE) (1 atoms): 28 s on 16 vCPUs (AMD EPYC).", "r²SCAN single point in VASP, with Bader's charges by critic2 (64 atoms): 457 s on 32 vCPUs (AMD EPYC)."]}